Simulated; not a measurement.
{"formula": "SrPtP", "space_group": "P2_13", "property": "Bader charges", "method": {"name": "r²SCAN, with Bader's analysis of the density", "program": "our DFT code", "known_error": "In our tests on over 100 crystals, our DFT code's and VASP's mean charges of an element differed by 0.01 e in the median, and by about 0.3 e at most, in perchlorates, where our DFT code's match a calculation with all the electrons."}, "notes": ["A Bader charge is not an oxidation state: in a salt it's usually smaller, and in an alloy it also counts how the atoms share the space.", "Our own script averages the atoms' charges, and gives any maximum of the density on a bond between two like atoms of a non-metal or metalloid to those atoms.", "Electrons between the atoms, as in an electride, count as an atom's unless the density has a maximum there.", "The values leave out spin–orbit coupling."], "structure": {"cell": {"a": 6.398}, "sites": [["Sr", "4a", 0.1031, 0.1031, 0.1031], ["Pt", "4a", 0.4076, 0.4076, 0.4076], ["P", "4a", 0.8239, 0.8239, 0.8239]], "relaxed_in": "r²SCAN", "starting_structure": "a calculated one from the Open Quantum Materials Database"}, "values": {"mean_charges_e": {"Sr": 1.41, "Pt": -0.89, "P": -0.52}, "mean_basin_volumes_Å3": {"Sr": 18.7, "Pt": 26.6, "P": 20.1}}, "ground_state": {"method": "r²SCAN", "program": "our DFT code", "energy_above_hull_meV_per_atom": 0, "magnetic_order": "none"}, "run_times": {"this_property": ["Our DFT code, r²SCAN single point with Bader charges (12 atoms, 432 k-points): 29 s on 4 vCPUs (AMD EPYC)."]}}